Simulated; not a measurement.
{"formula": "MgW2Ir3", "space_group": "P4/mmm", "property": "orbital make-up of the electronic states", "method": {"name": "r²SCAN, with Löwdin's projections of the states", "program": "our DFT code", "known_error": "In our tests on 61 crystals, our DFT code and VASP agreed within 0.05 eV on a centre and 1 point on a share nine times in ten, but another choice of orbitals often changes a share by 10 to 60% of itself, and typically moves a centre by 0.1 eV, or by 0.3 for an early metal's d and 0.7 for a metal's p."}, "notes": ["Our DFT code projects the states on free atoms' orbitals, made orthogonal by Löwdin's method, and our own script averages over energy, so counts and shares are approximate.", "A shell's centre is the mean energy of the middle 80% of its filled states, over all its element's atoms, and its marks are the means around their 10% and 90% points. Its count includes its share of the bonds, so a formally empty shell has one too.", "Energies are from the Fermi level, and states are counted down to −12 eV, or −17 for W 5d. A shell may have gaps between its marks, so its centre is a mean and needn't be a level. Weight in a distant band can pull a mark far out, and the centre too.", "Densities of states are of both spins, and are converged to about 5%, except beside narrow peaks and in dips. Those at the Fermi level are averaged over about 0.1 eV, so beside a steep edge they take in its tail.", "The rest of the states lies in shells that aren't named, such as most elements' outer s, or in no orbital, as between the atoms. Most metals' empty p shells aren't projected on, so their neighbours' counts and shares take in part of that weight.", "These states are calculated without spin–orbit coupling, which would split Ir 5d and W 5d."], "structure": {"cell": {"a": 2.824, "c": 11.242}, "sites": [["Mg", "1a", 0, 0, 0], ["W", "2g", 0, 0, 0.3279], ["Ir", "1d", 0.5, 0.5, 0.5], ["Ir", "2h", 0.5, 0.5, 0.1695]], "relaxed_in": "r²SCAN", "starting_structure": "a calculated one from the Alexandria database"}, "values": {"filled_shells": {"W 5d": {"electrons_per_atom": 4.9, "centre_eV": -3.28, "lower_mark_eV": -6.1, "upper_mark_eV": -0.6}, "Ir 5d": {"electrons_per_atom": 8.0, "centre_eV": -3.29, "lower_mark_eV": -5.7, "upper_mark_eV": -1.0}}, "states_at_the_fermi_level_per_eV_per_atom": 0.49, "mean_states_per_eV_per_atom_in_ranges_from_the_fermi_level": {"−1.5 to 0 eV": 0.83, "−0.3 to 0 eV": 0.57, "0 to 0.3 eV": 0.42, "0 to 1.5 eV": 0.49}, "shares_at_the_fermi_level_percent": {"W 5d": 43, "Ir 5d": 43, "the rest": 14}, "states_at_the_fermi_level_per_eV_per_atom_of_its_element": {"W 5d": 0.64, "Ir 5d": 0.42}}, "ground_state": {"method": "r²SCAN", "program": "our DFT code", "energy_above_hull_meV_per_atom": 18, "magnetic_order": "none"}, "notes_on_the_results": {"notes": ["Within 1.5 eV of the Fermi level the density of states, per eV and atom and averaged over about 0.1 eV, is highest (1.05) at −0.85 eV. Within 1.5 eV of the Fermi level it is lowest (0.32) at +0.40 eV."]}, "run_times": {"this_property": ["Our DFT code, r²SCAN single point with density of states (6 atoms, 676 k-points, 3,174-point k-mesh for the density of states): 24 s on 4 vCPUs (AMD EPYC)."]}}